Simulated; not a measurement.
{"formula": "Sr3Fe3NbSi2O14", "space_group": "P321", "property": "a calculation that gave no result", "of": {"calculation": "magnetocrystalline anisotropy", "settings": {"functional": "r2SCAN", "self-consistent": false}}, "method": {"name": "magnetocrystalline anisotropy, for the crystal as relaxed in r²SCAN+U (U = 2.5 eV on Fe)", "program": "dft"}, "notes": ["The remaining notes are on the crystal's structure and ground state.", "In our tests on oxides, the gap in r²SCAN with a U missed measured ones by 0.5 eV on average, and was about as often too wide as too narrow.", "r²SCAN+U can choose the wrong magnetic order, or give one to a crystal that really has none."], "caution": "The crystal's structure or ground state is in some doubt; see the notes after the results.", "structure": {"cell": {"a": 8.321, "c": 5.141}, "sites": [["Sr", "3e", 0.4302, 0, 0], ["Fe", "3f", 0.752, 0, 0.5], ["Nb", "1a", 0, 0, 0], ["Si", "2d", "1/3", "2/3", 0.4606], ["O", "2d", "1/3", "2/3", 0.7718], ["O", "6g", 0.0841, 0.2187, 0.7688], ["O", "6g", 0.1669, 0.6923, 0.3289]], "relaxed_in": "r²SCAN+U (U = 2.5 eV on Fe)", "starting_structure": "a calculated one from the Materials Cloud three-dimensional crystals database, as copied in the data set Massive Atomic Diversity"}, "ground_state": {"method": "r²SCAN+U", "program": "dft", "energy_above_hull_meV_per_atom": 13, "magnetic_order": "ferrimagnetic", "kind_of_order_is_decided_in_this_method": false}, "notes_on_the_results": {"notes": ["The anisotropy is not settled, since the spins' response to spin–orbit coupling comes out unstable. An unstable response may be the method's fault, or the calculated collinear order may be no minimum.", "The remaining notes are on the crystal's structure and ground state.", "The magnetic order is undecided, since most of the net moment is that of Fe spins, alone or in chains or layers, on which the other spins' couplings largely cancel, and no order was obtained that differs only in that these alternate.", "A non-collinear magnetic order, of which none was calculated, is likely to be lower."]}, "run_times": {"this_calculation": ["r²SCAN single point with force-theorem magnetic anisotropy, stopped by an error, 3 runs (23 atoms, 32 k-points, spin-polarised): 69 s to 2.1 min each on 16 vCPUs, summing to 4.5 min."]}}